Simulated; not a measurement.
{"formula": "AgIrF5", "space_group": "C2/c", "property": "refractive index and optical absorption", "method": {"name": "r²SCAN by independent particles, moved to HSE06's gap, without excitons, local fields, phonons or spin–orbit coupling", "program": "dft", "known_error": "We have no test on magnets, and in our tests on 54 other crystals with direct gaps over 1.2 eV, it missed the refractive index measured below the gap by 3% on average."}, "notes": ["Spin–orbit coupling, which is left out, may change the gap and this spectrum.", "The onsets share the error of HSE06's gap. In our one test on a magnet of a 4d or 5d metal HSE06's gap was about 2 eV wider than the measured one, and in 44 magnetic insulators of 3d metals it missed by 0.7 eV on average.", "Coordinates of k are in the reciprocal axes of the conventional cell.", "The remaining notes are on the crystal's structure and ground state.", "With spin–orbit coupling a gap in r²SCAN is usually too narrow, so it needn't be nearer the real one than the gap without.", "The magnetic orders were compared without spin–orbit coupling, which is strong on Ir, and can change which is lowest.", "r²SCAN can choose the wrong magnetic order, or give one to a crystal that really has none."], "caution": "Some of these results are doubtful; see the notes after them.", "values": {"refractive_index_at_long_wavelengths": 1.89, "electronic_permittivity": 3.57, "refractive_index_at_589_nm": 2.15, "refractive_index_at_589_nm_by_polarisation": {"at 7° from c": 1.88, "along b": 2.09, "nearly perpendicular to the bc plane": 2.45}, "birefringence_at_long_wavelengths": 0.264, "birefringence_at_589_nm": 0.573, "abbe_number": null, "onset_of_direct_absorption_at_1_per_μm_eV": 2.24, "onset_above_band_gap_eV": 0.07, "onset_of_direct_absorption_at_10_per_μm_eV": 2.47, "direct_absorption_at_589_nm_per_μm": 0, "efficiency_of_an_ideal_solar_cell_0.5_μm_thick_by_direct_absorption_percent": 16.1}, "structure": {"cell": {"a": 8.687, "b": 6.869, "c": 7.46, "beta": 109.7}, "sites": [["Ag", "4e", 0, 0.478, 0.25], ["Ir", "4a", 0, 0, 0], ["F", "4e", 0, 0.1065, 0.25], ["F", "8f", 0.0686, 0.2631, 0.9772], ["F", "8f", 0.2217, 0.0839, 0.6223]], "relaxed_in": "r²SCAN", "starting_structure": "a calculated one from the Alexandria database"}, "ground_state": {"method": "r²SCAN", "program": "dft", "energy_above_hull_meV_per_atom": 22, "magnetic_order": "antiferromagnetic"}, "notes_on_the_results": {"notes": ["Every transition is moved up by 1.55 eV, which makes the least direct gap 2.23 eV, as in HSE06. The band gap in HSE06 is 2.17 eV, and without phonons nothing is absorbed between the two.", "The transition across r²SCAN's least direct gap, at a point near k = (0.77, 0.07, −0.04), is forbidden or nearly so: its Kane energy 2|p|²/m is under 0.01 eV. No transition at that point up to 3.0 eV higher has a mean Kane energy of 1 eV.", "The polarisations' onsets lie close together: their spread, from where one reaches 1 per μm to where all do, is 0.04 eV.", "Up to 9 eV, the mean ε₂, smoothed by 0.1 eV, has peaks of 3.9 at 2.7 eV, 1.2 at 3.7 eV, 3.7 at 5.9 eV and 0.82 at 7.3 eV.", "The mean index rises by 0.3030 from 656 to 486 nm, for an Abbe number of 3.8, which doesn't count, since the crystal absorbs at or near those wavelengths.", "Sunlight (AM1.5G) offers 11.2 mA/cm² above the band gap of 2.17 eV, of which a film 500 nm thick on a mirror, with no reflection at its front, absorbs 9.4 by direct transitions. With only the radiative loss of a perfect absorber with that gap, a film's efficiency would be 16.1%. That is as uncertain as the absorption near the edge.", "The shift exceeds the gap that it corrects, so the strength of the absorption near the edge is uncertain. Where that absorption is strong, the index is uncertain too, even at long wavelengths. In a magnet one shift for all transitions is crude, and those within an ion's own shell, which colour many such crystals, are missing. If p, d or f levels of Ir form a band edge, spin–orbit coupling mixes them, which can brighten a weak or forbidden transition, though not one that parity forbids.", "The remaining notes are on the crystal's structure and ground state.", "The crystal lies 22 meV per atom above another structure of this formula, one built by analogy with a form of AgGeF₅, in space group C2/c too but with its atoms arranged differently.", "Without a U, the gap in r²SCAN of a compound with moments on an open d shell can be several times too narrow."]}, "run_times": {"this_property": ["HSE06 single point with band energies (14 atoms, 45 k-points, bands at 6 k-points, spin-polarised): 44 s on 16 vCPUs (AMD EPYC).", "r²SCAN single point with independent-particle optics (14 atoms, 192 k-points, 126 bands, k·p interpolation between the k-points, spin-polarised): 63 s on 16 vCPUs (AMD EPYC).", "r²SCAN single point with independent-particle optics (14 atoms, 192 k-points, 1 k-point for the optics, 29 empty bands, spin-polarised): 62 s on 16 vCPUs (AMD EPYC).", "Together these used 45 vCPU-minutes."]}}